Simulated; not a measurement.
{"material": "amorphous Mg₀.₇Y₀.₃O₀.₈₄N₀.₂₁ on 4H-SiC", "family": "amorphous insulators on GaN and silicon carbide", "design": {"channel": "4H-SiC", "host": "Mg", "guest": "Y", "share": 0.3, "nitrogen": 0.2}, "what": "one periodic stack of amorphous Mg₀.₇Y₀.₃O₀.₈₄N₀.₂₁ and 4H-SiC(0001), with two interfaces", "formula": "Mg40Y17C120H24N15O55Si120", "method": "Quenched from the melt with the learned potential PET-MAD, and partly relaxed in r²SCAN with the channel's inner planes held. The barriers use this stack's line-up, HSE06 edges for the channel, and dielectric-dependent PBE0 edges for the vibrating glass. The channel is two mirrored halves, whose backs are capped with hydrogen and face each other across a gap.", "check_against_measurements": {"summary": "Barriers for holes were compared with 18 photoemission values from three groups, mostly of simple oxides on GaN. A change of insulator within one group's values was 0.63 eV off, against 1.03 eV for predicting no change, but among the metal oxides alone it was hardly better than predicting no change. Barriers for electrons failed the same check (1.6 eV off, no better than no change), and oxynitrides, the interface's own dipole and the other properties are unchecked.", "properties": {"barrier for holes": {"bar": "missed, with an error in a change of 0.63 eV, where 0.5 was allowed and predicting no change gives 1.03", "least_change_taken_as_resolved": "0.65 eV"}}, "failed": {"barrier for electrons": "an error in a change of 1.63 eV, against a bar of 0.50 and 1.60 for predicting no change"}}, "known_limit": "Against 12 measured cases on GaN and SiC, ten of this method's conduction edges were within about 0.8 eV, as often high as low. MgO's was about 3 eV too low, and that of an oxide of Al and Ti 1.5 eV too high. So a change in the barrier for electrons between insulators was no better than predicting none.", "caveats": ["By our own rule, a cell is partly crystallised if its cations' strongest Bragg peak is over half a perfect crystal's. Glassy ones have 0.15 to 0.4 of it, and some lie between.", "The hybrid's gaps of these glasses can miss those of real films by about 2 eV either way. Silica's is 9.9 eV against a measured 8.9 (Afanas'ev and Stesmans, 2000), and MgO's barriers on GaN are 2.3 eV for holes and 0.1 for electrons, against a measured 1.2 and 2.8 (Supardan and colleagues, 2019)."], "why_null": "On GaN, this method put the conduction edge about 3 eV too low for MgO, and 1.5 eV too high for an oxide of Al and Ti, so it gives no barrier for electrons for insulators like those.", "quench_ps": 13.8, "partly_crystallised": false, "strongest_bragg_peak_of_the_cations": 0.246, "barriers_ev": {"electrons": null, "holes": 0.746}, "r2scan_gap_at_one_k_point_ev": 1.435, "largest_force_left_ev_angstrom": 1.077, "structure_from_learned_potential": {"lattice_angstrom": [[9.228, 5.328, 0.0], [-9.228, 5.328, 0.0], [0.0, 0.0, 49.116]], "sites_fractional": [["Si", 0.0043, 0.5071, 0.5577], ["Si", 0.1699, 0.8404, 0.5589], ["Si", 0.0027, 0.0047, 0.5584], ["Si", 0.1689, 0.3398, 0.5591], ["Si", 0.3361, 0.6722, 0.5593], ["Si", 0.3374, 0.1696, 0.557], ["Si", 0.5013, 0.5024, 0.558], ["Si", 0.6692, 0.8333, 0.5591], ["Si", 0.5014, 0.0016, 0.5578], ["Si", 0.6725, 0.3395, 0.558], ["Si", 0.8346, 0.6699, 0.5578], ["Si", 0.8328, 0.1698, 0.558], ["C", 0.1712, 0.6736, 0.5456], ["C", 0.3357, 0.0024, 0.5446], ["C", 0.1684, 0.1714, 0.5459], ["C", 0.3344, 0.5042, 0.546], ["C", 0.5033, 0.8351, 0.5458], ["C", 0.5041, 0.3372, 0.5452], ["C", 0.6676, 0.6681, 0.545], ["C", 0.8353, 0.0027, 0.5461], ["C", 0.6678, 0.17, 0.5454], ["C", 0.8365, 0.5045, 0.545], ["C", 0.0024, 0.8385, 0.5458], ["C", 0.001, 0.3363, 0.5456], ["Si", 0.1678, 0.6682, 0.507], ["Si", 0.3336, 0.9999, 0.5066], ["Si", 0.1664, 0.1674, 0.5069], ["Si", 0.3332, 0.5008, 0.5071], ["Si", 0.5003, 0.8331, 0.5071], ["Si", 0.501, 0.3341, 0.5067], ["Si", 0.6665, 0.6668, 0.5068], ["Si", 0.8336, 0.0002, 0.507], ["Si", 0.6668, 0.1673, 0.5067], ["Si", 0.8336, 0.5006, 0.5066], ["Si", 0.0005, 0.8344, 0.5069], ["Si", 0.0002, 0.3337, 0.5069], ["C", 0.1667, 0.5, 0.494], ["C", 0.3333, 0.8333, 0.494], ["C", 0.1667, 1.0, 0.494], ["C", 0.3333, 0.3333, 0.494], ["C", 0.5, 0.6667, 0.494], ["C", 0.5, 0.1667, 0.494], ["C", 0.6667, 0.5, 0.494], ["C", 0.8333, 0.8333, 0.494], ["C", 0.6667, 1.0, 0.494], ["C", 0.8333, 0.3333, 0.494], ["C", 0.0, 0.6667, 0.494], ["C", 0.0, 0.1667, 0.494], ["Si", 0.1667, 0.5, 0.4554], ["Si", 0.3333, 0.8333, 0.4554], ["Si", 0.1667, 1.0, 0.4554], ["Si", 0.3333, 0.3333, 0.4554], ["Si", 0.5, 0.6667, 0.4554], ["Si", 0.5, 0.1667, 0.4554], ["Si", 0.6667, 0.5, 0.4554], ["Si", 0.8333, 0.8333, 0.4554], ["Si", 0.6667, 1.0, 0.4554], ["Si", 0.8333, 0.3333, 0.4554], ["Si", 0.0, 0.6667, 0.4554], ["Si", 0.0, 0.1667, 0.4554], ["C", 0.1667, 0.6667, 0.4426], ["C", 0.3333, 0.0, 0.4426], ["C", 0.1667, 0.1667, 0.4426], ["C", 0.3333, 0.5, 0.4426], ["C", 0.5, 0.8333, 0.4426], ["C", 0.5, 0.3333, 0.4426], ["C", 0.6667, 0.6667, 0.4426], ["C", 0.8333, 0.0, 0.4426], ["C", 0.6667, 0.1667, 0.4426], ["C", 0.8333, 0.5, 0.4426], ["C", 0.0, 0.8333, 0.4426], ["C", 0.0, 0.3333, 0.4426], ["Si", 0.1667, 0.6667, 0.4041], ["Si", 0.3333, 0.0, 0.4041], ["Si", 0.1667, 0.1667, 0.4041], ["Si", 0.3333, 0.5, 0.4041], ["Si", 0.5, 0.8333, 0.4041], ["Si", 0.5, 0.3333, 0.4041], ["Si", 0.6667, 0.6667, 0.4041], ["Si", 0.8333, 0.0, 0.4041], ["Si", 0.6667, 0.1667, 0.4041], ["Si", 0.8333, 0.5, 0.4041], ["Si", 0.0, 0.8333, 0.4041], ["Si", 0.0, 0.3333, 0.4041], ["C", 1.0, 0.5, 0.3915], ["C", 0.1667, 0.8333, 0.3915], ["C", 0.0, 0.0, 0.3915], ["C", 0.1667, 0.3333, 0.3915], ["C", 0.3333, 0.6667, 0.3915], ["C", 0.3333, 0.1667, 0.3915], ["C", 0.5, 0.5, 0.3915], ["C", 0.6667, 0.8333, 0.3915], ["C", 0.5, 1.0, 0.3915], ["C", 0.6667, 0.3333, 0.3915], ["C", 0.8333, 0.6667, 0.3915], ["C", 0.8333, 0.1667, 0.3915], ["Si", 1.0, 0.5, 0.3529], ["Si", 0.1667, 0.8333, 0.3529], ["Si", 0.0, 0.0, 0.3529], ["Si", 0.1667, 0.3333, 0.3529], ["Si", 0.3333, 0.6667, 0.3529], ["Si", 0.3333, 0.1667, 0.3529], ["Si", 0.5, 0.5, 0.3529], ["Si", 0.6667, 0.8333, 0.3529], ["Si", 0.5, 1.0, 0.3529], ["Si", 0.6667, 0.3333, 0.3529], ["Si", 0.8333, 0.6667, 0.3529], ["Si", 0.8333, 0.1667, 0.3529], ["C", 0.1667, 0.6667, 0.3401], ["C", 0.3333, 0.0, 0.3401], ["C", 0.1667, 0.1667, 0.3401], ["C", 0.3333, 0.5, 0.3401], ["C", 0.5, 0.8333, 0.3401], ["C", 0.5, 0.3333, 0.3401], ["C", 0.6667, 0.6667, 0.3401], ["C", 0.8333, 0.0, 0.3401], ["C", 0.6667, 0.1667, 0.3401], ["C", 0.8333, 0.5, 0.3401], ["C", 0.0, 0.8333, 0.3401], ["C", 0.0, 0.3333, 0.3401], ["H", 0.1667, 0.6667, 0.3183], ["H", 0.3333, 0.0, 0.3183], ["H", 0.1667, 0.1667, 0.3183], ["H", 0.3333, 0.5, 0.3183], ["H", 0.5, 0.8333, 0.3183], ["H", 0.5, 0.3333, 0.3183], ["H", 0.6667, 0.6667, 0.3183], ["H", 0.8333, 0.0, 0.3183], ["H", 0.6667, 0.1667, 0.3183], ["H", 0.8333, 0.5, 0.3183], ["H", 0.0, 0.8333, 0.3183], ["H", 0.0, 0.3333, 0.3183], ["Si", 0.0024, 0.5037, 0.0001], ["Si", 0.1691, 0.8383, 0.0007], ["Si", 0.9963, 0.9995, 0.9999], ["Si", 0.1648, 0.3338, 0.9994], ["Si", 0.3342, 0.6719, 0.9986], ["Si", 0.3292, 0.1654, 0.9986], ["Si", 0.5004, 0.5014, 0.0068], ["Si", 0.6655, 0.8369, 0.9989], ["Si", 0.4996, 0.003, 0.9992], ["Si", 0.67, 0.3348, 0.9995], ["Si", 0.8367, 0.6685, 0.9997], ["Si", 0.8316, 0.1694, 0.001], ["C", 0.1686, 0.6697, 0.0128], ["C", 0.3346, 0.0041, 0.013], ["C", 0.1647, 0.1674, 0.0123], ["C", 0.333, 0.5026, 0.0119], ["C", 0.4996, 0.8351, 0.0123], ["C", 0.4993, 0.3329, 0.0118], ["C", 0.6681, 0.6694, 0.0121], ["C", 0.8317, 0.0009, 0.0128], ["C", 0.6652, 0.168, 0.0133], ["C", 0.8345, 0.502, 0.0129], ["C", 0.0, 0.8356, 0.013], ["C", 0.0009, 0.3361, 0.013], ["Si", 0.1672, 0.6675, 0.0512], ["Si", 0.3335, 0.0006, 0.0512], ["Si", 0.1658, 0.1661, 0.0509], ["Si", 0.3325, 0.5006, 0.0517], ["Si", 0.4998, 0.8342, 0.0508], ["Si", 0.4997, 0.3322, 0.0516], ["Si", 0.6676, 0.6679, 0.0517], ["Si", 0.833, 0.0003, 0.0512], ["Si", 0.6664, 0.1667, 0.0513], ["Si", 0.8341, 0.5003, 0.0512], ["Si", 0.0003, 0.8338, 0.0513], ["Si", 0.9999, 0.3336, 0.0513], ["C", 0.1667, 0.5, 0.064], ["C", 0.3333, 0.8333, 0.064], ["C", 0.1667, 1.0, 0.064], ["C", 0.3333, 0.3333, 0.064], ["C", 0.5, 0.6667, 0.064], ["C", 0.5, 0.1667, 0.064], ["C", 0.6667, 0.5, 0.064], ["C", 0.8333, 0.8333, 0.064], ["C", 0.6667, 1.0, 0.064], ["C", 0.8333, 0.3333, 0.064], ["C", 0.0, 0.6667, 0.064], ["C", 0.0, 0.1667, 0.064], ["Si", 0.1667, 0.5, 0.1025], ["Si", 0.3333, 0.8333, 0.1025], ["Si", 0.1667, 1.0, 0.1025], ["Si", 0.3333, 0.3333, 0.1025], ["Si", 0.5, 0.6667, 0.1025], ["Si", 0.5, 0.1667, 0.1025], ["Si", 0.6667, 0.5, 0.1025], ["Si", 0.8333, 0.8333, 0.1025], ["Si", 0.6667, 1.0, 0.1025], ["Si", 0.8333, 0.3333, 0.1025], ["Si", 0.0, 0.6667, 0.1025], ["Si", 0.0, 0.1667, 0.1025], ["C", 0.1667, 0.6667, 0.1154], ["C", 0.3333, 0.0, 0.1154], ["C", 0.1667, 0.1667, 0.1154], ["C", 0.3333, 0.5, 0.1154], ["C", 0.5, 0.8333, 0.1154], ["C", 0.5, 0.3333, 0.1154], ["C", 0.6667, 0.6667, 0.1154], ["C", 0.8333, 0.0, 0.1154], ["C", 0.6667, 0.1667, 0.1154], ["C", 0.8333, 0.5, 0.1154], ["C", 0.0, 0.8333, 0.1154], ["C", 0.0, 0.3333, 0.1154], ["Si", 0.1667, 0.6667, 0.1538], ["Si", 0.3333, 0.0, 0.1538], ["Si", 0.1667, 0.1667, 0.1538], ["Si", 0.3333, 0.5, 0.1538], ["Si", 0.5, 0.8333, 0.1538], ["Si", 0.5, 0.3333, 0.1538], ["Si", 0.6667, 0.6667, 0.1538], ["Si", 0.8333, 0.0, 0.1538], ["Si", 0.6667, 0.1667, 0.1538], ["Si", 0.8333, 0.5, 0.1538], ["Si", 0.0, 0.8333, 0.1538], ["Si", 0.0, 0.3333, 0.1538], ["C", 1.0, 0.5, 0.1665], ["C", 0.1667, 0.8333, 0.1665], ["C", 0.0, 0.0, 0.1665], ["C", 0.1667, 0.3333, 0.1665], ["C", 0.3333, 0.6667, 0.1665], ["C", 0.3333, 0.1667, 0.1665], ["C", 0.5, 0.5, 0.1665], ["C", 0.6667, 0.8333, 0.1665], ["C", 0.5, 1.0, 0.1665], ["C", 0.6667, 0.3333, 0.1665], ["C", 0.8333, 0.6667, 0.1665], ["C", 0.8333, 0.1667, 0.1665], ["Si", 1.0, 0.5, 0.2051], ["Si", 0.1667, 0.8333, 0.2051], ["Si", 0.0, 0.0, 0.2051], ["Si", 0.1667, 0.3333, 0.2051], ["Si", 0.3333, 0.6667, 0.2051], ["Si", 0.3333, 0.1667, 0.2051], ["Si", 0.5, 0.5, 0.2051], ["Si", 0.6667, 0.8333, 0.2051], ["Si", 0.5, 1.0, 0.2051], ["Si", 0.6667, 0.3333, 0.2051], ["Si", 0.8333, 0.6667, 0.2051], ["Si", 0.8333, 0.1667, 0.2051], ["C", 0.1667, 0.6667, 0.2179], ["C", 0.3333, 0.0, 0.2179], ["C", 0.1667, 0.1667, 0.2179], ["C", 0.3333, 0.5, 0.2179], ["C", 0.5, 0.8333, 0.2179], ["C", 0.5, 0.3333, 0.2179], ["C", 0.6667, 0.6667, 0.2179], ["C", 0.8333, 0.0, 0.2179], ["C", 0.6667, 0.1667, 0.2179], ["C", 0.8333, 0.5, 0.2179], ["C", 0.0, 0.8333, 0.2179], ["C", 0.0, 0.3333, 0.2179], ["H", 0.1667, 0.6667, 0.2397], ["H", 0.3333, 0.0, 0.2397], ["H", 0.1667, 0.1667, 0.2397], ["H", 0.3333, 0.5, 0.2397], ["H", 0.5, 0.8333, 0.2397], ["H", 0.5, 0.3333, 0.2397], ["H", 0.6667, 0.6667, 0.2397], ["H", 0.8333, 0.0, 0.2397], ["H", 0.6667, 0.1667, 0.2397], ["H", 0.8333, 0.5, 0.2397], ["H", 0.0, 0.8333, 0.2397], ["H", 0.0, 0.3333, 0.2397], ["Mg", 0.007, 0.8295, 0.946], ["N", 0.1521, 0.6528, 0.697], ["O", 0.038, 0.1066, 0.7446], ["N", 0.0784, 0.0906, 0.8453], ["O", 0.3313, 0.6735, 0.9653], ["N", 0.919, 0.16, 0.7971], ["Mg", 0.99, 0.1797, 0.7099], ["Mg", 0.1836, 0.0278, 0.612], ["N", 0.1148, 0.7889, 0.8553], ["Mg", 0.86, 0.5286, 0.8957], ["Mg", 0.3311, 0.7077, 0.6709], ["O", 0.3633, 0.2162, 0.7649], ["Y", 0.0301, 0.0419, 0.8903], ["Y", 0.6798, 0.2, 0.7161], ["O", 0.5103, 0.1469, 0.9157], ["N", 0.1755, 0.9707, 0.6996], ["N", 0.0408, 0.759, 0.7479], ["Mg", 0.4387, 0.4254, 0.7776], ["Mg", 0.9389, 0.595, 0.7171], ["O", 0.8291, 0.1733, 0.9677], ["Mg", 0.6748, 0.2169, 0.8447], ["N", 0.652, 0.5234, 0.6445], ["Mg", 0.6658, 0.1769, 0.9424], ["Mg", 0.5843, 0.8844, 0.7312], ["Mg", 0.1153, 0.7945, 0.6692], ["Y", 0.4867, 0.1161, 0.7777], ["O", 0.8435, 0.6721, 0.9668], ["Mg", 0.1645, 0.5104, 0.6145], ["O", 0.4197, 0.484, 0.7391], ["Y", 0.2278, 0.3311, 0.8449], ["O", 0.0058, 0.0123, 0.5941], ["Mg", 0.8317, 0.0736, 0.7588], ["N", 0.1239, 0.437, 0.8701], ["O", 0.319, 0.1612, 0.9656], ["O", 0.6755, 0.3358, 0.9669], ["Mg", 0.731, 0.4669, 0.8159], ["O", 0.1598, 0.3439, 0.5929], ["Mg", 0.9168, 0.2728, 0.8905], ["O", 0.5027, 0.999, 0.5911], ["O", 0.6559, 0.259, 0.8074], ["Y", 0.5392, 0.655, 0.6237], ["O", 0.2732, 0.3497, 0.8029], ["O", 0.6784, 0.8243, 0.5922], ["O", 0.4979, 0.0068, 0.9662], ["O", 0.8378, 0.6745, 0.5908], ["Y", 0.1098, 0.1318, 0.7898], ["O", 0.7661, 0.1204, 0.864], ["Mg", 0.1539, 0.1635, 0.9465], ["Mg", 0.3429, 0.0171, 0.9413], ["Mg", 0.5007, 0.8131, 0.9412], ["O", 0.9279, 0.8361, 0.8051], ["Y", 0.9535, 0.879, 0.7249], ["O", 0.2767, 0.194, 0.6425], ["Mg", 0.3377, 0.8506, 0.6108], ["O", 0.8383, 0.4059, 0.6983], ["Mg", 0.8239, 0.0161, 0.9458], ["O", 0.0029, 0.4511, 0.6415], ["O", 0.8467, 0.3563, 0.92], ["O", 0.8435, 0.8304, 0.8814], ["O", 0.0087, 0.5077, 0.9666], ["O", 0.4854, 0.6765, 0.9094], ["Y", 0.2492, 0.8458, 0.725], ["O", 0.5639, 0.1846, 0.6407], ["O", 0.3246, 0.5541, 0.6441], ["Mg", 0.3032, 0.5423, 0.7147], ["N", 0.7802, 0.4329, 0.8589], ["O", 0.7335, 0.8401, 0.6467], ["Mg", 0.6025, 0.6416, 0.7215], ["O", 0.3269, 0.8373, 0.9177], ["N", 0.773, 0.0486, 0.7098], ["O", 0.1626, 0.3351, 0.9664], ["O", 0.1796, 0.8595, 0.5923], ["Mg", 0.8206, 0.5025, 0.9457], ["Y", 0.3102, 0.2446, 0.7231], ["Mg", 0.8494, 0.3066, 0.79], ["N", 0.7884, 0.6631, 0.7044], ["Mg", 0.6682, 0.6845, 0.9006], ["O", 0.3656, 0.3634, 0.8816], ["N", 0.1675, 0.348, 0.696], ["O", 0.9869, 0.9934, 0.9659], ["Mg", 0.8533, 0.8343, 0.6135], ["N", 0.4999, 0.2536, 0.7014], ["Y", 0.5011, 0.3278, 0.619], ["Mg", 0.6594, 0.1594, 0.6098], ["O", 0.717, 0.8383, 0.7535], ["O", 0.6676, 0.8397, 0.966], ["Y", 0.0238, 0.5475, 0.846], ["Y", 0.3776, 0.0942, 0.6688], ["Y", 0.0716, 0.7611, 0.7912], ["O", 0.4727, 0.9754, 0.743], ["Mg", 0.794, 0.7125, 0.6645], ["O", 0.2856, 0.9606, 0.8008], ["Mg", 0.9937, 0.181, 0.6074], ["Mg", 0.6683, 0.4397, 0.684], ["Y", 0.8749, 0.5428, 0.6218], ["O", 0.008, 0.6709, 0.9215], ["O", 0.338, 0.1686, 0.5898], ["O", 0.3093, 0.8615, 0.6502], ["Y", 0.5446, 0.3197, 0.8885], ["O", 0.7402, 0.2115, 0.7575], ["O", 0.3352, 0.6778, 0.5934], ["O", 0.6669, 0.0004, 0.9229], ["Mg", 0.1552, 0.8173, 0.8966], ["O", 0.9703, 0.7723, 0.6416], ["O", 0.1507, 0.9854, 0.9194], ["Y", 0.2778, 0.4729, 0.9043], ["O", 0.4725, 0.1071, 0.8596], ["N", 0.03, 0.2068, 0.918], ["O", 0.497, 0.4974, 0.5913], ["Mg", 0.0293, 0.4467, 0.6805], ["O", 0.8261, 0.1661, 0.5919], ["O", 0.9463, 0.5223, 0.8037], ["N", 0.4896, 0.736, 0.7003], ["O", 0.6829, 0.3425, 0.592], ["O", 0.6873, 0.5175, 0.912], ["O", 0.0131, 0.519, 0.5905], ["Mg", 0.2622, 0.3592, 0.6602], ["Mg", 0.9582, 0.8479, 0.8454], ["Mg", 0.2842, 0.9825, 0.8403], ["O", 0.6292, 0.5443, 0.7949], ["Mg", 0.6755, 0.8972, 0.68], ["O", 0.1729, 0.8449, 0.9674], ["Mg", 0.9866, 0.3307, 0.9465], ["Mg", 0.7461, 0.7415, 0.7844], ["Y", 0.529, 0.9818, 0.8908], ["Mg", 0.8868, 0.0985, 0.8356], ["Mg", 0.1722, 0.688, 0.9462]]}, "structure_after_r2scan": {"lattice_angstrom": [[9.228, 5.328, 0.0], [-9.228, 5.328, 0.0], [0.0, 0.0, 49.116]], "sites_fractional": [["Si", 0.0021, 0.5037, 0.559], ["Si", 0.1667, 0.8387, 0.5587], ["Si", 0.9989, 0.0055, 0.5586], ["Si", 0.1671, 0.3358, 0.5582], ["Si", 0.3344, 0.6697, 0.5588], ["Si", 0.3344, 0.1672, 0.5563], ["Si", 0.4987, 0.5, 0.5575], ["Si", 0.6658, 0.8321, 0.5588], ["Si", 0.4981, 0.9994, 0.5573], ["Si", 0.6681, 0.337, 0.5577], ["Si", 0.8318, 0.6702, 0.5571], ["Si", 0.8295, 0.1673, 0.558], ["C", 0.1676, 0.6706, 0.5461], ["C", 0.3329, 0.0001, 0.5443], ["C", 0.166, 0.1686, 0.5453], ["C", 0.3327, 0.5024, 0.5456], ["C", 0.5006, 0.8336, 0.5455], ["C", 0.5013, 0.3352, 0.5448], ["C", 0.6648, 0.6668, 0.5447], ["C", 0.8319, 0.0012, 0.5458], ["C", 0.665, 0.1684, 0.5452], ["C", 0.8352, 0.5033, 0.5456], ["C", 0.9999, 0.8383, 0.5458], ["C", 0.9988, 0.3347, 0.5457], ["Si", 0.167, 0.6675, 0.5072], ["Si", 0.3331, 0.9994, 0.5065], ["Si", 0.1659, 0.1667, 0.5068], ["Si", 0.333, 0.5006, 0.507], ["Si", 0.5, 0.8328, 0.507], ["Si", 0.5006, 0.3337, 0.5066], ["Si", 0.666, 0.6666, 0.5067], ["Si", 0.8331, 0.9999, 0.5071], ["Si", 0.6662, 0.1669, 0.5067], ["Si", 0.8337, 0.5004, 0.5069], ["Si", 0.0003, 0.8346, 0.507], ["Si", 0.9996, 0.3336, 0.5071], ["C", 0.1667, 0.5, 0.494], ["C", 0.3333, 0.8333, 0.494], ["C", 0.1667, 1.0, 0.494], ["C", 0.3333, 0.3333, 0.494], ["C", 0.5, 0.6667, 0.494], ["C", 0.5, 0.1667, 0.494], ["C", 0.6667, 0.5, 0.494], ["C", 0.8333, 0.8333, 0.494], ["C", 0.6667, 1.0, 0.494], ["C", 0.8333, 0.3333, 0.494], ["C", 0.0, 0.6667, 0.494], ["C", 0.0, 0.1667, 0.494], ["Si", 0.1667, 0.5, 0.4554], ["Si", 0.3333, 0.8333, 0.4554], ["Si", 0.1667, 1.0, 0.4554], ["Si", 0.3333, 0.3333, 0.4554], ["Si", 0.5, 0.6667, 0.4554], ["Si", 0.5, 0.1667, 0.4554], ["Si", 0.6667, 0.5, 0.4554], ["Si", 0.8333, 0.8333, 0.4554], ["Si", 0.6667, 1.0, 0.4554], ["Si", 0.8333, 0.3333, 0.4554], ["Si", 0.0, 0.6667, 0.4554], ["Si", 0.0, 0.1667, 0.4554], ["C", 0.1667, 0.6667, 0.4426], ["C", 0.3333, 0.0, 0.4426], ["C", 0.1667, 0.1667, 0.4426], ["C", 0.3333, 0.5, 0.4426], ["C", 0.5, 0.8333, 0.4426], ["C", 0.5, 0.3333, 0.4426], ["C", 0.6667, 0.6667, 0.4426], ["C", 0.8333, 0.0, 0.4426], ["C", 0.6667, 0.1667, 0.4426], ["C", 0.8333, 0.5, 0.4426], ["C", 0.0, 0.8333, 0.4426], ["C", 0.0, 0.3333, 0.4426], ["Si", 0.1667, 0.6667, 0.4041], ["Si", 0.3333, 0.0, 0.4041], ["Si", 0.1667, 0.1667, 0.4041], ["Si", 0.3333, 0.5, 0.4041], ["Si", 0.5, 0.8333, 0.4041], ["Si", 0.5, 0.3333, 0.4041], ["Si", 0.6667, 0.6667, 0.4041], ["Si", 0.8333, 0.0, 0.4041], ["Si", 0.6667, 0.1667, 0.4041], ["Si", 0.8333, 0.5, 0.4041], ["Si", 0.0, 0.8333, 0.4041], ["Si", 0.0, 0.3333, 0.4041], ["C", 1.0, 0.5, 0.3915], ["C", 0.1667, 0.8333, 0.3915], ["C", 0.0, 0.0, 0.3915], ["C", 0.1667, 0.3333, 0.3915], ["C", 0.3333, 0.6667, 0.3915], ["C", 0.3333, 0.1667, 0.3915], ["C", 0.5, 0.5, 0.3915], ["C", 0.6667, 0.8333, 0.3915], ["C", 0.5, 1.0, 0.3915], ["C", 0.6667, 0.3333, 0.3915], ["C", 0.8333, 0.6667, 0.3915], ["C", 0.8333, 0.1667, 0.3915], ["Si", 1.0, 0.5, 0.3529], ["Si", 0.1667, 0.8333, 0.3529], ["Si", 0.0, 0.0, 0.3529], ["Si", 0.1667, 0.3333, 0.3529], ["Si", 0.3333, 0.6667, 0.3529], ["Si", 0.3333, 0.1667, 0.3529], ["Si", 0.5, 0.5, 0.3529], ["Si", 0.6667, 0.8333, 0.3529], ["Si", 0.5, 1.0, 0.3529], ["Si", 0.6667, 0.3333, 0.3529], ["Si", 0.8333, 0.6667, 0.3529], ["Si", 0.8333, 0.1667, 0.3529], ["C", 0.1667, 0.6667, 0.3401], ["C", 0.3333, 0.0, 0.3401], ["C", 0.1667, 0.1667, 0.3401], ["C", 0.3333, 0.5, 0.3401], ["C", 0.5, 0.8333, 0.3401], ["C", 0.5, 0.3333, 0.3401], ["C", 0.6667, 0.6667, 0.3401], ["C", 0.8333, 0.0, 0.3401], ["C", 0.6667, 0.1667, 0.3401], ["C", 0.8333, 0.5, 0.3401], ["C", 0.0, 0.8333, 0.3401], ["C", 0.0, 0.3333, 0.3401], ["H", 0.1667, 0.6667, 0.3183], ["H", 0.3333, 0.0, 0.3183], ["H", 0.1667, 0.1667, 0.3183], ["H", 0.3333, 0.5, 0.3183], ["H", 0.5, 0.8333, 0.3183], ["H", 0.5, 0.3333, 0.3183], ["H", 0.6667, 0.6667, 0.3183], ["H", 0.8333, 0.0, 0.3183], ["H", 0.6667, 0.1667, 0.3183], ["H", 0.8333, 0.5, 0.3183], ["H", 0.0, 0.8333, 0.3183], ["H", 0.0, 0.3333, 0.3183], ["Si", 0.0007, 0.5001, 0.9999], ["Si", 0.1675, 0.835, 0.0004], ["Si", 0.9949, 0.9963, 0.9998], ["Si", 0.1635, 0.3307, 0.9992], ["Si", 0.3326, 0.6685, 0.9987], ["Si", 0.3278, 0.1626, 0.9983], ["Si", 0.4991, 0.4989, 0.0065], ["Si", 0.6632, 0.8326, 0.9992], ["Si", 0.4982, 0.9998, 0.9991], ["Si", 0.6682, 0.3317, 0.9993], ["Si", 0.8345, 0.6649, 0.9995], ["Si", 0.8303, 0.1665, 0.0008], ["C", 0.1667, 0.6668, 0.0126], ["C", 0.3332, 0.0012, 0.0127], ["C", 0.1636, 0.1646, 0.0122], ["C", 0.3315, 0.4997, 0.012], ["C", 0.4981, 0.8324, 0.0124], ["C", 0.4979, 0.3304, 0.0117], ["C", 0.667, 0.6666, 0.0123], ["C", 0.8305, 0.9983, 0.0127], ["C", 0.6641, 0.1653, 0.0131], ["C", 0.833, 0.499, 0.0127], ["C", 0.9987, 0.8327, 0.0127], ["C", 0.9995, 0.3332, 0.0128], ["Si", 0.1669, 0.6671, 0.051], ["Si", 0.3331, 0.0001, 0.0509], ["Si", 0.1655, 0.1655, 0.0508], ["Si", 0.3324, 0.5001, 0.0516], ["Si", 0.4995, 0.8337, 0.0508], ["Si", 0.4995, 0.3319, 0.0515], ["Si", 0.6673, 0.6672, 0.0517], ["Si", 0.8327, 0.9999, 0.0511], ["Si", 0.6663, 0.1663, 0.0511], ["Si", 0.8339, 0.4997, 0.051], ["Si", 0.0001, 0.8332, 0.0511], ["Si", 0.9996, 0.333, 0.0511], ["C", 0.1667, 0.5, 0.064], ["C", 0.3333, 0.8333, 0.064], ["C", 0.1667, 1.0, 0.064], ["C", 0.3333, 0.3333, 0.064], ["C", 0.5, 0.6667, 0.064], ["C", 0.5, 0.1667, 0.064], ["C", 0.6667, 0.5, 0.064], ["C", 0.8333, 0.8333, 0.064], ["C", 0.6667, 1.0, 0.064], ["C", 0.8333, 0.3333, 0.064], ["C", 0.0, 0.6667, 0.064], ["C", 0.0, 0.1667, 0.064], ["Si", 0.1667, 0.5, 0.1025], ["Si", 0.3333, 0.8333, 0.1025], ["Si", 0.1667, 1.0, 0.1025], ["Si", 0.3333, 0.3333, 0.1025], ["Si", 0.5, 0.6667, 0.1025], ["Si", 0.5, 0.1667, 0.1025], ["Si", 0.6667, 0.5, 0.1025], ["Si", 0.8333, 0.8333, 0.1025], ["Si", 0.6667, 1.0, 0.1025], ["Si", 0.8333, 0.3333, 0.1025], ["Si", 0.0, 0.6667, 0.1025], ["Si", 0.0, 0.1667, 0.1025], ["C", 0.1667, 0.6667, 0.1154], ["C", 0.3333, 0.0, 0.1154], ["C", 0.1667, 0.1667, 0.1154], ["C", 0.3333, 0.5, 0.1154], ["C", 0.5, 0.8333, 0.1154], ["C", 0.5, 0.3333, 0.1154], ["C", 0.6667, 0.6667, 0.1154], ["C", 0.8333, 0.0, 0.1154], ["C", 0.6667, 0.1667, 0.1154], ["C", 0.8333, 0.5, 0.1154], ["C", 0.0, 0.8333, 0.1154], ["C", 0.0, 0.3333, 0.1154], ["Si", 0.1667, 0.6667, 0.1538], ["Si", 0.3333, 0.0, 0.1538], ["Si", 0.1667, 0.1667, 0.1538], ["Si", 0.3333, 0.5, 0.1538], ["Si", 0.5, 0.8333, 0.1538], ["Si", 0.5, 0.3333, 0.1538], ["Si", 0.6667, 0.6667, 0.1538], ["Si", 0.8333, 0.0, 0.1538], ["Si", 0.6667, 0.1667, 0.1538], ["Si", 0.8333, 0.5, 0.1538], ["Si", 0.0, 0.8333, 0.1538], ["Si", 0.0, 0.3333, 0.1538], ["C", 1.0, 0.5, 0.1665], ["C", 0.1667, 0.8333, 0.1665], ["C", 0.0, 0.0, 0.1665], ["C", 0.1667, 0.3333, 0.1665], ["C", 0.3333, 0.6667, 0.1665], ["C", 0.3333, 0.1667, 0.1665], ["C", 0.5, 0.5, 0.1665], ["C", 0.6667, 0.8333, 0.1665], ["C", 0.5, 1.0, 0.1665], ["C", 0.6667, 0.3333, 0.1665], ["C", 0.8333, 0.6667, 0.1665], ["C", 0.8333, 0.1667, 0.1665], ["Si", 1.0, 0.5, 0.2051], ["Si", 0.1667, 0.8333, 0.2051], ["Si", 0.0, 0.0, 0.2051], ["Si", 0.1667, 0.3333, 0.2051], ["Si", 0.3333, 0.6667, 0.2051], ["Si", 0.3333, 0.1667, 0.2051], ["Si", 0.5, 0.5, 0.2051], ["Si", 0.6667, 0.8333, 0.2051], ["Si", 0.5, 1.0, 0.2051], ["Si", 0.6667, 0.3333, 0.2051], ["Si", 0.8333, 0.6667, 0.2051], ["Si", 0.8333, 0.1667, 0.2051], ["C", 0.1667, 0.6667, 0.2179], ["C", 0.3333, 0.0, 0.2179], ["C", 0.1667, 0.1667, 0.2179], ["C", 0.3333, 0.5, 0.2179], ["C", 0.5, 0.8333, 0.2179], ["C", 0.5, 0.3333, 0.2179], ["C", 0.6667, 0.6667, 0.2179], ["C", 0.8333, 0.0, 0.2179], ["C", 0.6667, 0.1667, 0.2179], ["C", 0.8333, 0.5, 0.2179], ["C", 0.0, 0.8333, 0.2179], ["C", 0.0, 0.3333, 0.2179], ["H", 0.1667, 0.6667, 0.2397], ["H", 0.3333, 0.0, 0.2397], ["H", 0.1667, 0.1667, 0.2397], ["H", 0.3333, 0.5, 0.2397], ["H", 0.5, 0.8333, 0.2397], ["H", 0.5, 0.3333, 0.2397], ["H", 0.6667, 0.6667, 0.2397], ["H", 0.8333, 0.0, 0.2397], ["H", 0.6667, 0.1667, 0.2397], ["H", 0.8333, 0.5, 0.2397], ["H", 0.0, 0.8333, 0.2397], ["H", 0.0, 0.3333, 0.2397], ["Mg", 0.0035, 0.8222, 0.9459], ["N", 0.128, 0.6275, 0.6917], ["O", 0.0238, 0.0755, 0.7444], ["N", 0.0668, 0.072, 0.8444], ["O", 0.3289, 0.6685, 0.9655], ["N", 0.9019, 0.1305, 0.7961], ["Mg", 0.98, 0.1523, 0.71], ["Mg", 0.1741, 0.0276, 0.6105], ["N", 0.1057, 0.7687, 0.8555], ["Mg", 0.8543, 0.5196, 0.8952], ["Mg", 0.3189, 0.6871, 0.6701], ["O", 0.3556, 0.1886, 0.7642], ["Y", 0.0201, 0.029, 0.8898], ["Y", 0.6675, 0.177, 0.7152], ["O", 0.5069, 0.1356, 0.9154], ["N", 0.1659, 0.9476, 0.6992], ["N", 0.0376, 0.7284, 0.7461], ["Mg", 0.43, 0.3968, 0.7769], ["Mg", 0.9291, 0.5688, 0.7135], ["O", 0.828, 0.1678, 0.9675], ["Mg", 0.6676, 0.1969, 0.8447], ["N", 0.6492, 0.5115, 0.6432], ["Mg", 0.6628, 0.1691, 0.9425], ["Mg", 0.5711, 0.8587, 0.7315], ["Mg", 0.1059, 0.7801, 0.6676], ["Y", 0.4775, 0.0889, 0.7771], ["O", 0.8401, 0.6658, 0.9666], ["Mg", 0.1712, 0.5001, 0.613], ["O", 0.4175, 0.4584, 0.7383], ["Y", 0.2215, 0.311, 0.8437], ["O", 0.9987, 0.0161, 0.5938], ["Mg", 0.8197, 0.0486, 0.7576], ["N", 0.1197, 0.4206, 0.8681], ["O", 0.3162, 0.1558, 0.9653], ["O", 0.6735, 0.3305, 0.9666], ["Mg", 0.7214, 0.4427, 0.8157], ["O", 0.1612, 0.3373, 0.5915], ["Mg", 0.9111, 0.2603, 0.8903], ["O", 0.4961, 0.9948, 0.5905], ["O", 0.6456, 0.2347, 0.8073], ["Y", 0.5327, 0.6482, 0.6226], ["O", 0.2614, 0.322, 0.8015], ["O", 0.6706, 0.821, 0.5919], ["O", 0.496, 0.0013, 0.966], ["O", 0.831, 0.6785, 0.5903], ["Y", 0.0932, 0.1032, 0.7898], ["O", 0.7633, 0.1051, 0.8639], ["Mg", 0.1507, 0.1572, 0.9462], ["Mg", 0.3401, 0.0092, 0.9415], ["Mg", 0.4975, 0.8023, 0.9417], ["O", 0.9251, 0.8161, 0.8033], ["Y", 0.9503, 0.8525, 0.7249], ["O", 0.2615, 0.1811, 0.6419], ["Mg", 0.3323, 0.8457, 0.6101], ["O", 0.826, 0.3773, 0.6951], ["Mg", 0.818, 0.0054, 0.9469], ["O", 0.0218, 0.3509, 0.6401], ["O", 0.8441, 0.3478, 0.9194], ["O", 0.8367, 0.8142, 0.8803], ["O", 0.0061, 0.5017, 0.9663], ["O", 0.4791, 0.6672, 0.9085], ["Y", 0.2407, 0.8148, 0.7222], ["O", 0.5505, 0.1751, 0.6398], ["O", 0.3215, 0.5454, 0.6432], ["Mg", 0.3046, 0.5122, 0.7133], ["N", 0.7712, 0.4141, 0.8586], ["O", 0.7222, 0.8259, 0.647], ["Mg", 0.6004, 0.6228, 0.7228], ["O", 0.3208, 0.8272, 0.9177], ["N", 0.7615, 0.0253, 0.7101], ["O", 0.1599, 0.3288, 0.9662], ["O", 0.1738, 0.8562, 0.5921], ["Mg", 0.8198, 0.4961, 0.9455], ["Y", 0.3019, 0.2179, 0.7224], ["Mg", 0.8357, 0.2803, 0.7895], ["N", 0.7804, 0.6411, 0.7035], ["Mg", 0.662, 0.6725, 0.9003], ["O", 0.3638, 0.3522, 0.8799], ["N", 0.1566, 0.3227, 0.6964], ["O", 0.9846, 0.9882, 0.9658], ["Mg", 0.8453, 0.8408, 0.6132], ["N", 0.4905, 0.231, 0.7003], ["Y", 0.4853, 0.3182, 0.6191], ["Mg", 0.6511, 0.155, 0.6091], ["O", 0.7002, 0.8046, 0.7531], ["O", 0.6633, 0.8308, 0.9663], ["Y", 0.0149, 0.5293, 0.8456], ["Y", 0.3639, 0.0792, 0.6674], ["Y", 0.0656, 0.7345, 0.7895], ["O", 0.4584, 0.9493, 0.742], ["Mg", 0.7841, 0.6971, 0.6641], ["O", 0.2815, 0.9263, 0.8005], ["Mg", 0.9872, 0.2049, 0.6111], ["Mg", 0.6568, 0.4169, 0.682], ["Y", 0.8529, 0.5438, 0.6188], ["O", 0.0019, 0.6616, 0.9213], ["O", 0.3338, 0.1636, 0.5891], ["O", 0.3049, 0.8486, 0.6497], ["Y", 0.5413, 0.3068, 0.888], ["O", 0.7269, 0.189, 0.7567], ["O", 0.3342, 0.6737, 0.5929], ["O", 0.6653, 0.9899, 0.923], ["Mg", 0.1492, 0.8077, 0.8967], ["O", 0.9592, 0.7591, 0.641], ["O", 0.1442, 0.9753, 0.9187], ["Y", 0.2722, 0.4587, 0.9025], ["O", 0.4659, 0.0824, 0.8593], ["N", 0.0319, 0.203, 0.9171], ["O", 0.4944, 0.4924, 0.5908], ["Mg", 0.0173, 0.4115, 0.679], ["O", 0.8184, 0.1629, 0.5915], ["O", 0.9369, 0.4988, 0.8032], ["N", 0.4745, 0.7136, 0.7005], ["O", 0.6738, 0.3398, 0.5918], ["O", 0.6801, 0.5051, 0.9113], ["O", 0.0083, 0.5108, 0.5925], ["Mg", 0.2089, 0.3338, 0.6564], ["Mg", 0.956, 0.8334, 0.8446], ["Mg", 0.2819, 0.9522, 0.8397], ["O", 0.6194, 0.5207, 0.7951], ["Mg", 0.6624, 0.8743, 0.6807], ["O", 0.1701, 0.8391, 0.9671], ["Mg", 0.9854, 0.324, 0.9461], ["Mg", 0.7358, 0.7188, 0.7849], ["Y", 0.5226, 0.9652, 0.8914], ["Mg", 0.8769, 0.0793, 0.8351], ["Mg", 0.1692, 0.6808, 0.9462]]}, "definitions": "The barrier for holes is the channel's valence edge less the insulator's, and that for electrons is the insulator's conduction edge less the channel's. By our own rule, the glass's valence edge passes over one filled level for every 20 anions, which in oxides usually puts it 0.2 to 0.7 eV under the highest, and with nitrogen can put it further. Its conduction edge passes over up to as many empty levels that are spread over fewer than ten atoms.", "run_times": ["r²SCAN and HSE06 on the channel's crystal (8 atoms): 8 s on 16 vCPUs (Intel Xeon).", "melt, quench and vibrations of the glass with PET-MAD, 6 runs (123 atoms): 876 to 2,279 s each on 4 vCPUs (AMD EPYC, Intel Xeon).", "r²SCAN relaxation of the glass in the DFT code, 6 runs (123 atoms): 94 to 448 s each on 16 vCPUs (AMD EPYC, Intel Xeon).", "levels of the glass in the DFT code, once with HSE06 and twice with dielectric-dependent PBE0, 6 runs (123 atoms): 321 to 802 s each on 16 vCPUs (AMD EPYC, Intel Xeon).", "melt and quench of the insulator on the channel with PET-MAD, 10 runs (295 atoms): 813 to 1,459 s each on 16 vCPUs (AMD EPYC, Intel Xeon).", "r²SCAN relaxation of the stack in the DFT code, 10 runs (391 atoms): 237 to 589 s each on 16 vCPUs (AMD EPYC, Intel Xeon)."]}